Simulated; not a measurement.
{"formula": "Hf3SiO8", "space_group": "I-42m", "property": "point defect", "of": {"defect": "Mn on Hf's site", "site": ["Hf", "4d", 0, 0.5, 0.25]}, "method": {"name": "r²SCAN supercell at one k-point, searched from several starting structures in PBEsol, relaxed in VASP, given its energies by single points in our DFT code, corrected for its size, and set against HSE06's band edges", "program": "VASP 6.6.1 for the supercells' structures, with our DFT code for their energies, our DFT code for the band edges and the permittivity, and pydefect 0.10.1 for the correction", "known_error": "Twenty-nine levels of Ti to Cu, nearly all in tetrahedral semiconductors, were 0.2 eV from measured ones on average, but both in gaps of over 3.5 eV were 0.8 too high; formation energies were 0.5 eV off for Schottky and Frenkel pairs, nearly all in halides, and a like calculation of neutral oxygen vacancies was 0.8 eV off. All those tests but the oxygen vacancies' had VASP's energies for the supercells, and not our DFT code's. The cells weren't relaxed again in our DFT code, which would usually change the energies only slightly. A capture's relaxation and emission peak are more sensitive to that."}, "notes": ["Where Mn has a partly filled d or f shell, its levels are less sure, since r²SCAN misplaces such a shell.", "The remaining notes are on the crystal's structure and ground state.", "The gap in r²SCAN is typically 20 to 30% too narrow, by our tests."], "caution": "Some of these results are doubtful; see the notes after them.", "values": {"host_band_gap_eV": 6.32, "stable_charges": [2, 1, 0, -1, -2], "transition_levels": [{"charges": "+2/+1", "above_valence_band_eV": 0.54, "below_conduction_band_eV": 5.77}, {"charges": "+1/0", "above_valence_band_eV": 0.85, "below_conduction_band_eV": 5.47}, {"charges": "0/-1", "above_valence_band_eV": 2.34, "below_conduction_band_eV": 3.97}, {"charges": "-1/-2", "above_valence_band_eV": 3.31, "below_conduction_band_eV": 3.01}], "formation_energy_with_fermi_level_at_valence_band_top_eV": {"+3": -0.39, "+2": -0.39, "+1": 0.15, "0": 1.0, "-1": 3.34, "-2": 6.65, "-3": 13.39}, "formation_energy_with_fermi_level_in_mid_gap_eV": 0.19, "growth_for_these_energies": {"favours_the_defect": "most", "chemical_potentials_from_elements_at_0_K_eV": {"Mn": -3.83, "Hf": -9.21}, "in_equilibrium_with": ["the phases into which the crystal would decompose, in its place", "solid HfSiO₄ from the Materials Project", "solid MnO₂ from the Materials Project"]}, "unpaired_electrons": {"+2": 1, "+1": 2, "0": 3, "-1": 4, "-2": 5}, "capture_of_a_carrier": {"charge_before": -2, "captures": "hole", "zero_phonon_line_eV": 3.31, "relaxation_energy_eV": 1.36, "mean_phonon_energy_meV": 57, "huang_rhys_factor": null, "classical_barrier_to_nonradiative_capture_eV": 0.7, "emission_peak_if_radiative_eV": 1.95, "emission_width_at_300_K_eV": 0.73}}, "structure": {"cell": {"a": 4.934, "c": 10.405}, "sites": [["Hf", "2a", 0, 0, 0], ["Hf", "4d", 0, 0.5, 0.25], ["Si", "2b", 0, 0, 0.5], ["O", "8i", 0.19, 0.19, 0.1614], ["O", "8i", 0.2026, 0.2026, 0.4162]], "relaxed_in": "r²SCAN", "starting_structure": "an ordered model of a disordered alloy, made by putting other elements into a structure from the Materials Project or the Crystallography Open Database and relaxing it with the learned potential PET-OMat"}, "ground_state": {"method": "r²SCAN", "program": "our DFT code", "energy_above_hull_meV_per_atom": 58, "magnetic_order": "none"}, "notes_on_the_results": {"notes": ["Charges from +3 to −3 were calculated, in a supercell of 96 atoms whose images lie 9.9 Å apart. There, at one mean-value k-point, away from Γ, VASP relaxed 36 defect structures with PBEsol, and then, with r²SCAN, the best at each charge that the defect held. A relaxation stops, often at its first step in the second functional, once it is predicted to gain under 4 meV more in the first or 8 meV in the second, and that gain is counted. One that runs out of steps may have up to 50 meV left. The size correction (after Kumagai and Oba) uses a static permittivity of 15 to 22 by axis. Of two sites it is on the one that is lowest at a charge of +3, by 3.00 eV in PBEsol. Its other charges were started only there, and on another site its levels may differ.", "Aligned by the mean electrostatic potential, HSE06's valence-band top lies 0.74 eV below r²SCAN's, and its conduction-band bottom 0.46 eV above r²SCAN's, whose gap is 5.11 eV with the supercell's settings. These values leave out spin–orbit coupling, which hardly changes the ground state's gap. Unless it is said below, a deep level stays put while those edges move, so its depth changes by that edge's shift.", "The formation energies and levels are from single points in our DFT code with r²SCAN, at the same k-point, on the structures that VASP relaxed: the perfect cell's and the defect's at charges of +3, +2, +1, 0, −1, −2 and −3. The elements' energies are our DFT code's too, as the chemical potentials are. The structures, the spins, the orbitals that decide which states count and the relaxation that follows a capture are VASP's. So are r²SCAN's own gap and band edges above, and the energy by which the perfect crystal traps a carrier, which therefore compares only roughly with the energies here.", "At a charge of +2, with one unpaired electron and 62% of the atoms' spin on one Mn, it has 5 O at 1.76 to 2.04 Å, where Hf had 4 O at 2.02 Å, and lies 0.4 Å off the site. At a charge of +1, with two unpaired electrons and 79% of the atoms' spin on one Mn, it has 5 O at 1.77 to 2.04 Å, where Hf had 4 O at 2.02 Å, and lies 0.4 Å off the site. At a charge of 0, with three unpaired electrons and 93% of the atoms' spin on one Mn, it has 6 O at 1.86 to 2.09 Å, where Hf had 4 O at 2.02 Å, and lies 0.4 Å off the site. At a charge of −1, with four unpaired electrons and 95% of the atoms' spin on one Mn, it has 5 O at 1.90 to 2.16 Å, where Hf had 4 O at 2.02 Å, and lies 0.4 Å off the site. At a charge of −2, with five unpaired electrons and 95% of the atoms' spin on one Mn, it has 4 O at 2.06 Å, where Hf had 4 O at 2.02 Å.", "These energies put the crystal 58 meV per atom above its competing phases of other formulas, so it is taken as level with them, which narrows the chemical potentials' range or fixes them.", "At a charge of −2 the defect can capture a hole from the valence-band top, which frees 3.31 eV. The atoms then move, by 5.7 amu^½ Å in mass-weighted distance, and give 1.36 eV to phonons, so the emission peaks at 1.95 eV. Of that relaxation, 0.34 eV is the correction for the cell's size, mostly for the ions' polarisation beyond it. The motion and its forces are only those within the cell. By the forces that set off that motion, the phonons' mean energy is 57 meV, and so the Huang–Rhys factor is 24. That makes the band 0.65 eV wide at half its height in the cold, and 0.73 eV at 300 K. The two states' parabolas cross 0.70 eV up, which is the classical barrier to capture without light. Any error in HSE06's gap passes into these energies. Stiff modes rule the phonons' mean energy, and far softer ones the atoms' motion, so that Huang–Rhys factor can't be trusted. This isn't the light of a transition within Mn's own d or f shells, which wasn't calculated. The hole is taken from its band's edge, though by this method it first traps itself in this crystal, by 0.67 eV, which would lower the zero-phonon line by as much. In our tests in GaN, this method's emission peaks were 0.15 to 0.9 eV too low.", "O₂ is taken as no richer than at 1000 K and 1 bar, and all else is at 0 K. With the Fermi level less than 0.19 eV above the valence-band top, or less than 2.99 eV below the conduction-band bottom, its energy is below zero, so it would form until it had pushed the Fermi level back. No growth is in equilibrium with so unstable a crystal. Its own atoms' chemical potentials are on average 0.06 eV higher than those that are used, and one element's may be several times that, which would shift the formation energies, but not the levels.", "At a charge of +3 and −3, where it isn't stable, the last carriers may be the band's own, which only so small a cell holds near the defect. The level (+2/+1) lies inside r²SCAN's own valence band, and would leave the gap if it moved with that edge to HSE06's. By this method, the last hole at a charge of +2 and +1 is bound hardly more deeply, if at all, than one that traps itself in the perfect crystal, which gains 0.67 eV with its self-interaction avoided. So it may belong or pass to the host, and those charges may not be stable. Only the nearest neighbours are listed, so longer bonds may be left out. HSE06 often makes so wide a gap too narrow, by a few tenths of an eV or, in the widest, by over 2 eV, so levels may lie further from one edge or both than is given, and one just inside the true gap may be missed. The edges' error also passes into the formation energies of charged states, and of those with a shallow or localised carrier."]}, "run_times": {"this_property": ["Our DFT code, HSE06 single point with band energies (12 atoms, 75 k-points, bands at 5 k-points): 48 s on 16 vCPUs (AMD EPYC).", "Our DFT code, r²SCAN single point with band energies (12 atoms, 147 k-points, bands at 4 k-points): 10 s on 4 vCPUs (AMD EPYC).", "Our DFT code, r²SCAN DFPT Γ-point phonons, permittivity and Born charges with their ground state (12 atoms, 75 k-points, further k-points of its own for the field's response): 17 s on 16 vCPUs (AMD EPYC).", "pydefect, finite-size charge corrections, 39 runs: 2 to 3 s each on 4 vCPUs, summing to 88 s.", "Our DFT code, r²SCAN single point, 8 runs (96 atoms, 1 k-point): from 83 s (charged cell) to 4.0 min (spin-polarised, charged cell) on 4 vCPUs (Intel Xeon), summing to 17 min.", "Its runs, timed or not, include those on the perfect crystal, and any on an element, but not those behind its hull of competing phases."]}}